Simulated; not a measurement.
{"formula": "Ba2Ca2Cu3HgO8", "space_group": "P4/mmm", "property": "effective masses", "method": {"name": "r²SCAN without spin–orbit coupling or phonons, as the bare bands' conductivity masses, averaged over each edge's carriers at 300 K", "program": "The DFT code and BoltzTraP2 26.3.1", "known_error": "We have no test on magnets, whose masses depend strongly on the functional."}, "notes": ["A carrier's mass is the harmonic mean over directions.", "The distance to the next band is the least at one k-point, among the states within 0.1 eV of the edge.", "The moments are held in their order, which a real crystal may have lost at 300 K. Another order, even of nearly the same energy, can halve or double a heavy mass.", "Values are capped at 50 mₑ. A heavier mass is only rough, and the interpolation's noise can make it far too light.", "The remaining notes are on the crystal's structure and ground state.", "r²SCAN binds monovalent Cu in oxides too weakly against divalent Cu and the metal, by about 0.1 eV for each Cu atom in our test against measurement. So it makes Cu₂O unstable against CuO and Cu, though the real one is stable.", "r²SCAN can choose the wrong magnetic order, or give one to a crystal that really has none."], "caution": "Some of these results are doubtful; see the notes after them.", "structure": {"cell": {"a": 3.855, "c": 15.995}, "sites": [["Ba", "2g", 0, 0, 0.3158], ["Ca", "2g", 0, 0, 0.0988], ["Cu", "1c", 0.5, 0.5, 0], ["Cu", "2h", 0.5, 0.5, 0.1925], ["Hg", "1d", 0.5, 0.5, 0.5], ["O", "2f", 0, 0.5, 0], ["O", "2h", 0.5, 0.5, 0.3765], ["O", "4i", 0, 0.5, 0.1959]], "relaxed_in": "r²SCAN", "starting_structure": "a calculated one from the Materials Project"}, "values": {"electron_mass_mₑ": 0.88, "electron_masses_by_direction_mₑ": {"in the ab plane": 0.61, "along c": 7.2}, "electron_density_of_states_mass_mₑ": 1.1, "effective_density_of_conduction_states_at_300_K_per_cm3": 2.9e+19, "distance_to_the_next_conduction_band_of_its_spin_eV": 0.02, "hole_mass_mₑ": 0.47, "hole_masses_by_direction_mₑ": {"in the ab plane": 0.32, "along c": "over 50"}, "hole_density_of_states_mass_mₑ": 1.5, "effective_density_of_valence_states_at_300_K_per_cm3": 4.6e+19, "distance_to_the_next_valence_band_of_its_spin_eV": 0.09}, "ground_state": {"method": "r²SCAN", "program": "dft", "energy_above_hull_meV_per_atom": 2, "magnetic_order": "antiferromagnetic"}, "notes_on_the_results": {"notes": ["Holes: 0.32 mₑ in the ab plane and 33000 along c, with a harmonic mean of 0.47. Their density-of-states mass, with all bands and valleys, is 1.49 mₑ. At the edge's own wavevector, the next band of its spin lies 0.09 eV lower. Among the states within 0.1 eV of the edge, that vertical distance is no smaller.", "The gap of these bands, 0.15 eV, is well under HSE06's, 1.37, but HSE06 can overstate the gaps of such compounds, so either may be the nearer.", "The magnetic cell is twice as large as the crystal's primitive cell. That folds the bands, so the next band can be the same one, brought from another wavevector.", "The remaining notes are on the crystal's structure and ground state.", "Without a U, the gap in r²SCAN of a compound with moments on an open d shell can be several times too narrow."]}, "run_times": {"this_property": ["r²SCAN single point with band energies, 9 runs (32 atoms, 100 k-points, spin-polarised): from 19 s (bands at 1 k-point) to 2.6 min (bands at 160 k-points) on 16 vCPUs (AMD EPYC), summing to 14 min.", "BoltzTraP2, band interpolation and Boltzmann transport (32 atoms, 16 bands, 408 irreducible k-points): 13 s on 4 vCPUs (AMD EPYC).", "Together these used 3.7 vCPU-hours."]}}